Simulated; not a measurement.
{"step": "Ir(acac)(CO)2* → Ir(CO)2* + acac*", "covered_by": "Zn*, 25 in the cell, or 15.5 a nm²", "abbreviations": {"acac": "acetylacetonate, C5H7O2"}, "face": "Ir(111)", "about": "Part of a network of reactions for the thermal atomic layer deposition of Ir on itself. The slab was cut from the crystal at rev-vdW-DF2's lattice (a = 3.859 Å), and is 11.1 Å thick, with its lowest 67% of atoms held. In rev-vdW-DF2's tests of this slab with Cl, CO and an adatom, a finer k-mesh than the energies' moved an energy of adsorption by up to 0.02 eV (1.0%), a wider cell (where the site was the same) by 0.05 eV (2.3%), and more held layers by 0.06 eV (2.9%), where the percentages are of those energies' mean size.", "method": "Plane-wave PAW DFT in our DFT code. rev-vdW-DF2 made the structures and vibrations, from starts that learned potentials proposed, and r²SCAN+rVV10, optB88-vdW and RPBE are single points on those structures. optB88-vdW is close kin to rev-vdW-DF2, so their agreement shows little. RPBE has no dispersion, so it binds large fragments too weakly, to the slab and to each other. A star marks what is adsorbed. Energies are electronic, with no zero-point energy unless they say so. PET-MAD ran with D3 dispersion. The slab is Ir150, with its lowest 100 atoms held, in a cell of 1.61 nm² by 30 Å, with a dipole correction. Its k-mesh is 2×2 shifted for structures and 3×3 shifted for energies, which are extrapolated from a Gaussian smearing of 0.2 eV. Each energy had a search for lower electronic states. rev-vdW-DF2's also tested for a magnet, and the other methods have spin only where it found one. In a bond or a structure the slab's atoms are marked (s) and the layer's (l), and z is from the slab's highest atom under the layer alone. Atoms count as bonded within 1.22 times the sum of their covalent radii plus 0.1 Å, and hollows of different stacking aren't told apart. Wavenumbers are with the slab held still, so by the reduced mass the stretch of a bond to one of its atoms is too low, by up to about half where that atom is much the lighter. The layer is held still too, so the stretch of a heavy atom's bond to one of its light atoms can be several times too low. The layer serves as the surface. Its atoms stay near their places in the lowest arrangement found in which all touch the slab, and none of the slab's moves by over about 1.8 Å. Each energy is taken against that layer alone. Whatever the equation names is added to the whole layer. Whether such a layer would form, or last at a process's temperature, isn't tested here. Each reactant and product is at its lowest found, in a cell of its own with the whole layer.", "the_layer_alone_in_rev-vdW-DF2": {"copies_by_their_bonds": {"Zn to 3 Ir": 25}, "contacts_of_bonding_length_between_copies": {"Zn–Zn": 75}}, "search": "The learned potential PET-MAD began 32 scans, and refined the lowest. DFT tried 3 of its lowest paths, and a lower one may exist. Moves between sites are taken to be faster than the step.", "known_errors": ["Against 15 barriers of small molecules on Ru, Rh, Ir and NiAl, derived from measurements (three are those of functionals that match molecular beams, one of them RPBE), the mean absolute error was 0.41 eV (46% of the mean size) in rev-vdW-DF2, 0.50 (55%) in r²SCAN+rVV10, 0.35 (39%) in optB88-vdW and 0.16 (18%) in RPBE. On average rev-vdW-DF2 put the 7 from the gas 0.56 eV (77%) too low, the 5 splittings on the surface 0.29 eV (31%) too low and the 3 recombinations 0.28 eV (22%) too high. In rev-vdW-DF2, 29 differences between them of over 0.2 eV (0.87 on average) were 58% off, and 86% had the right sign. So rev-vdW-DF2 missed our pass mark (0.2 eV and 25%, with differences under 50% off and 85% right in sign). RPBE met it. Trends between faces are barely tested. No measured case had a halogen, a precursor or a large ligand, or was on Mo or a silicide.", "In all 26 whole reactions that were checked against tabulated enthalpies (of metal halides, carbonyls and RuO₄), all four methods put the way from the gaseous precursor to the film too far uphill, by a mean 1.6 to 1.9 eV a molecule (47% to 57% of the mean size). Their spread doesn't show this error, and how it's shared among the steps is unknown.", "That check is of clean faces. Among spectators only two values were checked, water's binding among O on Ru and CO's barrier to burning among O on Rh (with 0.44 of a layer, against the measured 0.5), and the mean absolute error was 0.18 eV (20% of the mean size) in rev-vdW-DF2, 0.33 (37%) in r²SCAN+rVV10, 0.18 (21%) in optB88-vdW and 0.27 (30%) in RPBE. These are too few for a pass.", "A lower arrangement may exist. A fragment that is no step's reactant has seldom had such a start.", "Of 161 random states and tops on covered faces, a search twice as long from another seed found one lower by over 0.1 eV for 29 (18%), by 1.12 eV at most, and only a higher one for 25. It found one for 1 of the 2 that had none.", "In 14 random cases with no spin in the narrower cells, VASP's r²SCAN+rVV10 gave the saddles' heights over their two ends within 0.008 eV of this program's on average (1.0% of their mean size), and 0.04 eV at worst."], "outcome": "The top is a saddle that was converged on DFT's forces, with a negative curvature along its mode. DFT relaxations from its two sides gave the structures before and after it. Those could stop at 0.05 eV/Å, so either may be a shelf and no true minimum. It's the highest point of a path of several stages, not all of which DFT followed. The reactants are still whole on both sides of this saddle, so it only changes how they're bound. ", "top_above_the_reactants_eV": {"covered": {"rev-vdW-DF2": 0.75, "r²SCAN+rVV10": 0.52, "optB88-vdW": 0.81, "RPBE": 1.62, "range": "1.10 eV, 119% of their mean size (0.29 eV without RPBE)"}, "clean": {"rev-vdW-DF2": 1.16, "r²SCAN+rVV10": 1.17, "optB88-vdW": 1.21, "RPBE": 1.47}}, "top_above_the_free_molecule_eV": {"covered": {"rev-vdW-DF2": -0.12, "r²SCAN+rVV10": -0.62, "optB88-vdW": -0.28, "RPBE": 2.05, "range": "2.67 eV, 348% of their mean size (0.50 eV without RPBE)", "signs": "differ, but only by RPBE's"}, "clean": {"rev-vdW-DF2": -1.83, "r²SCAN+rVV10": -2.4, "optB88-vdW": -1.79, "RPBE": 0.5}}, "rise_of_the_top_from_the_clean_face_eV": {"rev-vdW-DF2": 1.7, "r²SCAN+rVV10": 1.78, "optB88-vdW": 1.51, "RPBE": 1.54, "range": "0.27 eV, 17% of their mean size (0.27 eV without RPBE)", "signs": "agree"}, "rates": {"about": "By transition-state theory, at kT/h over the highest in free energy of the top and the two sides, with no tunnelling, diffusion or count of equivalent paths. Where two fragments meet, a constant is per site, and is to be multiplied by both coverages. The adsorbate's atoms vibrate harmonically on a rigid slab, with imaginary modes and those under 50 cm⁻¹ raised to that, which understates the entropy of what is loosely bound. They leave out the layer's own vibrations and the entropy of its arrangements. The products apart have no energy here, so no rise to them is counted.", "°C": [200, 300, 400], "forward": {"rev-vdW-DF2_zero_point_change_to_the_top_eV": -0.12, "rev-vdW-DF2_prefactor_over_the_top_at_300_°C_per_s": "2.0e+12", "log10_rate_constant_per_s": {"rev-vdW-DF2": [5.6, 6.8, 7.7], "r²SCAN+rVV10": [8.0, 8.8, 9.4], "optB88-vdW": [4.9, 6.3, 7.2], "RPBE": [-3.8, -0.9, 1.1], "range": [11.8, 9.7, 8.3], "range_without_RPBE": [3.1, 2.5, 2.2]}}, "from_the_gas": {"about": "Of an ideal gas that is trapped at every collision, and then either leaves or takes this step, on 15 sites a nm².", "collisions_per_site_and_s_at_10_Pa": [4300.0, 3900.0, 3600.0], "log10_chance_per_collision": {"rev-vdW-DF2": [-3.6, -3.8, -3.9], "r²SCAN+rVV10": [0.0, -0.1, -0.4], "optB88-vdW": [-1.9, -2.4, -2.7], "RPBE": [-26.7, -22.8, -20.1], "range": [26.7, 22.7, 19.7], "range_without_RPBE": [3.6, 3.7, 3.5]}}}, "in_rev-vdW-DF2": {"apart": {"Ir(acac)(CO)2*": "Ir to 1 Zn"}, "along_the_path": {"before": {"eV_against_the_top_on_the_structures_mesh": -0.22, "parting_Ir1–O7_Å": 2.13, "bonded": "Ir to 2 Zn; C to 1 Zn; O to 1 Zn (×2)"}, "top": {"eV_against_the_top_on_the_structures_mesh": 0.0, "parting_Ir1–O7_Å": 2.22, "bonded": "Ir to 3 Zn; O to 2 Zn (×2)"}, "after": {"eV_against_the_top_on_the_structures_mesh": -0.39, "parting_Ir1–O7_Å": 2.13, "bonded": "Ir to 2 Zn; O to 1 Zn (×2)"}}, "at_the_top": {"bonds_to_the_slab_Å": {"Ir1–Zn(l)": [2.63, 2.77, 2.82], "O7–Zn(l)": [2.19, 2.21], "O15–Zn(l)": [2.23, 2.27]}, "own_bonds_Å": {"C2–C6": 1.5, "Ir1–O7": 2.22, "C6–O7": 1.38, "C6–C8": 1.42, "C8–C10": 1.39, "C10–C11": 1.5, "C10–O15": 1.34, "Ir1–C16": 1.87, "C16–O17": 1.16, "Ir1–C18": 1.84, "C18–O19": 1.16}, "bader_charge_e": -1.16, "bader_charges_e": {"Ir1": 0.39, "C2": 0.03, "C6": 0.42, "O7": -1.12, "C8": -0.04, "C10": 0.55, "C11": 0.02, "O15": -1.14, "C16": 0.93, "O17": -1.11, "C18": 0.89, "O19": -1.12}, "work_function_eV": {"the_layer_alone": 4.69, "with_it": 4.47}, "wavenumbers_cm-1": "121i 28 39 51 60 69 79 81 87 108 128 132 145 181 201 206 241 294 337 365 387 395 427 447 480 488 505 547 549 615 817 827 884 958 980 991 1008 1095 1203 1258 1315 1349 1352 1407 1410 1419 1429 1494 1944 1980 2892 2918 2959 2971 3025 3031 3083", "structure_Å": "Ir1 0.00 0.00 4.38; C2 4.04 0.27 5.27; H3 4.39 1.14 4.70; H4 4.91 -0.30 5.63; H5 3.49 0.66 6.15; C6 3.11 -0.60 4.47; O7 2.14 0.10 3.78; C8 2.85 -1.91 4.93; H9 3.61 -2.34 5.59; C10 1.70 -2.67 4.73; C11 1.42 -3.90 5.53; H12 1.03 -4.71 4.89; H13 2.31 -4.26 6.06; H14 0.63 -3.67 6.27; O15 0.71 -2.25 3.92; C16 0.27 1.43 5.54; O17 0.28 2.37 6.23; C18 -1.74 -0.31 4.90; O19 -2.78 -0.45 5.39; Zn(l) -1.43 -0.95 2.20; Zn(l) -0.11 1.49 2.21; Zn(l) 1.31 -1.03 2.10; Zn(l) 2.76 1.48 2.18; Zn(l) -0.06 -3.46 2.21"}}, "notes": ["Ir(acac)(CO)2* is bound differently on the clean face (Ir to 3 Ir; C to 1 Ir (×2)), so the two faces' values are of unlike states.", "Ir(acac)(CO)2* is taken as it lands from the gas, with no full bond from its Ir to the slab. A form with one may be much lower, and may be the one in which it lands on another face.", "The two faces' tops are bound in unlike ways, so their difference includes a change of path.", "In RPBE the reactant lies above the free molecule at this structure, so barriers and rates from that state mean little there."], "run_times": ["a search for a fragment's layers with the learned potential PET-MAD (179 atoms): 5,122 s on 16 vCPUs (AMD EPYC).", "anneals by molecular dynamics, and relaxations with a learned potential, and not DFT (175 atoms): 144 s on one shared H100.", "relaxations with a learned potential, and not DFT (175 atoms): 4 s on one shared H100.", "rev-vdW-DF2 relaxation of a slab in our DFT code, 2 runs (175 atoms): 151 to 372 s each on 16 vCPUs (AMD EPYC, Intel Xeon).", "a run of our DFT code that needed more memory, 3 runs (175 to 194 atoms): 319 to 510 s each on 16 vCPUs (AMD EPYC, Intel Xeon).", "rev-vdW-DF2 single point on a slab in our DFT code, with a search for lower electronic states, 2 runs (175 atoms): 1,021 to 1,450 s each on 32 vCPUs (AMD EPYC, Intel Xeon).", "a search for a fragment's poses with the learned potential PET-MAD (194 atoms): 4,170 s on 16 vCPUs (Intel Xeon).", "a search for a step's saddles with the learned potential PET-MAD (194 atoms): 6,632 s on 16 vCPUs (AMD EPYC).", "rev-vdW-DF2 search for a saddle and its ends in our DFT code, with the learned potential PET-MAD choosing the steps (194 atoms): 16,312 s on 16 vCPUs (AMD EPYC).", "r²SCAN+rVV10 single point on a slab in our DFT code, with a search for lower electronic states, 2 runs (175 to 194 atoms): 1,461 to 2,889 s each on 16 vCPUs (Intel Xeon).", "optB88-vdW single point on a slab in our DFT code, with a search for lower electronic states, 2 runs (175 to 194 atoms): 445 to 625 s each on 16 vCPUs (Intel Xeon).", "RPBE single point on a slab in our DFT code, with a search for lower electronic states, 2 runs (175 to 194 atoms): 221 to 822 s each on 16 vCPUs (AMD EPYC, Intel Xeon).", "rev-vdW-DF2 single point on a slab in our DFT code, with a search for lower electronic states (175 atoms): 119 s on 16 vCPUs (AMD EPYC).", "a run of our DFT code that needed more memory (194 atoms): 926 s on 32 vCPUs (AMD EPYC).", "rev-vdW-DF2 single point on a slab in our DFT code, with a search for lower electronic states (194 atoms): 880 s on 60 vCPUs (AMD EPYC).", "rev-vdW-DF2 force constants of an adsorbate by finite differences in our DFT code, 4 runs (194 atoms): 2,073 to 3,603 s each on 16 vCPUs (AMD EPYC, Intel Xeon)."]}